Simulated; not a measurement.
{"formula": "Sc2V4Zn3C3", "space_group": "C2/c", "property": "Bader charges", "method": {"name": "r²SCAN, with Bader's analysis of the density", "program": "our DFT code", "known_error": "In our tests on over 100 crystals, our DFT code's and VASP's mean charges of an element differed by 0.01 e in the median, and by about 0.3 e at most, in perchlorates, where our DFT code's match a calculation with all the electrons."}, "notes": ["A Bader charge is not an oxidation state: in a salt it's usually smaller, and in an alloy it also counts how the atoms share the space.", "Our own script averages the atoms' charges, and gives any maximum of the density on a bond between two like atoms of a non-metal or metalloid to those atoms.", "Electrons between the atoms, as in an electride, count as an atom's unless the density has a maximum there."], "values": {"mean_charges_e": {"Sc": 1.62, "V": 1.17, "Zn": -0.78, "C": -1.86}, "mean_basin_volumes_Å3": {"Sc": 10.7, "V": 10.1, "Zn": 18.9, "C": 12.1}}, "structure": {"cell": {"a": 9.048, "b": 5.227, "c": 13.449, "beta": 103.28}, "sites": [["Sc", "8f", 0.0413, 0.0793, 0.8886], ["V", "8f", 0.1089, 0.4058, 0.0762], ["V", "8f", 0.2296, 0.4212, 0.4236], ["Zn", "4e", 0, 0.4275, 0.25], ["Zn", "8f", 0.2446, 0.1592, 0.2514], ["C", "4c", 0.25, 0.25, 0], ["C", "8f", 0.0867, 0.2604, 0.5]], "relaxed_in": "r²SCAN", "starting_structure": "a calculated one from the Open Quantum Materials Database"}, "ground_state": {"method": "r²SCAN", "program": "our DFT code", "energy_above_hull_meV_per_atom": 0, "magnetic_order": "none"}, "run_times": {"this_property": ["Our DFT code, r²SCAN single point with Bader charges (24 atoms, 300 k-points): 49 s on 16 vCPUs (AMD EPYC)."]}}